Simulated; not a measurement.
{"formula": "AlCrMoO6", "space_group": "P4_2nm", "property": "lattice thermal conductivity", "of": {"temperature_K": 600}, "method": {"name": "the phonons' Boltzmann equation with three-phonon, four-phonon and isotope scattering but none by spins, and wave-like tunnelling between branches, on forces from r²SCAN+U", "program": "The DFT code, phono3py 4.13 and FourPhonon 1.3, with our own scripts for the force constants", "known_error": "In our test of r²SCAN near 300 K on 44 crystals that are bonded in three dimensions, it lay typically 13% above single crystals' measured values and 50% above polycrystals', and one in ten was off by a factor of 2. None of those was a metal or a magnet, or held hydrogen."}, "notes": ["Cr and Mo are ordered here on sites with like surroundings, over which a real sample may mix them at random. The conductivity is the ordered model's. Scattering by disorder is left out, so the disordered alloy's may be several times lower, above all where it mixes unlike masses.", "The conductivity is a mean over directions, for the perfect lattice as it is at 0 K, whether or not that survives to this temperature.", "The force constants were fitted to the forces in 78 randomly displaced supercells, with Born charges found by perturbation theory with PBEsol+U, on the crystal as relaxed in that, with a U of 2.8 eV on Cr and 4.38 eV on Mo.", "The forces are those of the antiferromagnetic state that was calculated, at 0 K. Heat that the spins carry is left out, and so is their scattering of phonons. That scattering would lower the lattice's part, above all where the spins are disordered. In our test at 300 K, MnF₂, MnO and MnTe, and NiO and Fe₂O₃ with a U, came out at 0.7 to 1.4 times their measured conductivities, but Cr₂O₃ at 3.4 times.", "The strongest bonds set the cubic forces' share, which says little of a loosely held atom.", "The carriers' medians are weighted by the heat that each mode carries, and that of the free path needn't be the product of the other two. These medians follow whichever modes still carry the heat, so more scattering can raise them.", "Branches are counted from the lowest at each wavevector.", "The phonons' mesh has 405 wavevectors, and a listed mode's share of the heat is that of all its equivalent wavevectors together. The modes nearest Γ also stand for the longer waves that the mesh misses, so their shares, and those of the lowest frequencies, depend on the mesh.", "Tunnelling between branches is in the conductivity, and is left out of the shares of the heat and of the medians.", "The heat capacity and the diffusivity too are the vibrations' alone.", "Wavevectors q are in the reciprocal axes of the conventional cell.", "The remaining notes are on the crystal's structure and ground state.", "In our tests on oxides, the gap in r²SCAN with a U missed measured ones by 0.5 eV on average, and was about as often too wide as too narrow.", "r²SCAN+U can choose the wrong magnetic order, or give one to a crystal that really has none."], "values": {"conductivity_W_per_m_K": 7.6, "conductivity_by_axis_W_per_m_K": {"a": 7.5, "b": 7.5, "c": 7.7}, "isotopically_pure_conductivity_W_per_m_K": 7.7, "conductivity_in_100_nm_grains_W_per_m_K": 5.8, "conductivity_by_axis_within_one_100_nm_grain_W_per_m_K": {"a": 5.8, "b": 5.8, "c": 5.6}, "frequency_below_which_heat_is_carried_in_100_nm_grains_cm-1": {"50%": 126, "90%": 300}, "percent_of_heat_by_the_lowest_three_branches_in_100_nm_grains": 58, "lattice_thermal_diffusivity_mm2_per_s": 2.0, "isochoric_heat_capacity_MJ_per_m3_K": 3.76, "heat_carriers": {"median_free_path_nm": 21, "median_speed_km_per_s": 4.3, "median_lifetime_ps": 3.8, "percent_of_heat_capacity_that_carries_half_the_heat": 0.71}, "frequency_below_which_heat_is_carried_cm-1": {"50%": 102, "90%": 271}, "percent_of_heat_by_frequency_cm-1": {"0 to 50": 11, "50 to 100": 38, "100 to 150": 22, "150 to 200": 13, "200 to 250": 4, "250 to 300": 5, "300 to 350": 3, "over 350": 4}, "percent_of_heat_by_branch": {"1": 32, "2": 17, "3": 18, "4": 5, "5": 9, "6": 3, "7 to 54": 17}, "modes_that_carry_the_most_heat": [{"branch": 3, "at": "q = (0, 0, 1/5)", "equivalent_wavevectors": 2, "frequency_cm-1": 74, "speed_km_per_s": 9.4, "lifetime_ps": 17, "percent_of_heat": 4.5}, {"branch": 1, "at": "q = (1/9, 0, 1/5)", "equivalent_wavevectors": 8, "frequency_cm-1": 53, "speed_km_per_s": 4.6, "lifetime_ps": 18, "percent_of_heat": 4.1}, {"branch": 3, "at": "q = (1/9, 0, 0)", "equivalent_wavevectors": 4, "frequency_cm-1": 64, "speed_km_per_s": 7.6, "lifetime_ps": 11, "percent_of_heat": 3.9}, {"branch": 1, "at": "q = (1/9, 0, 0)", "equivalent_wavevectors": 4, "frequency_cm-1": 41, "speed_km_per_s": 4.9, "lifetime_ps": 26, "percent_of_heat": 3.9}, {"branch": 1, "at": "q = (1/9, 1/9, 0)", "equivalent_wavevectors": 4, "frequency_cm-1": 38, "speed_km_per_s": 3.4, "lifetime_ps": 63, "percent_of_heat": 3.8}, {"branch": 3, "at": "q = (1/9, 0, 1/5)", "equivalent_wavevectors": 8, "frequency_cm-1": 97, "speed_km_per_s": 8.1, "lifetime_ps": 5.3, "percent_of_heat": 3.7}, {"branch": 1, "at": "q = (1/9, 1/9, 1/5)", "equivalent_wavevectors": 8, "frequency_cm-1": 53, "speed_km_per_s": 4.1, "lifetime_ps": 18, "percent_of_heat": 2.9}, {"branch": 1, "at": "q = (2/9, 1/9, 1/5)", "equivalent_wavevectors": 16, "frequency_cm-1": 82, "speed_km_per_s": 4.9, "lifetime_ps": 6.5, "percent_of_heat": 2.5}], "heat_capacity_weighted_anharmonic_linewidth_percent_of_frequency": 3.1, "cubic_forces_at_classical_thermal_displacements_percent_of_harmonic": 19, "four_phonon_percent_of_heat_carrying_phonons_scattering": 7, "tunnelling_percent_of_conductivity": 11}, "structure": {"cell": {"a": 4.533, "c": 8.722}, "sites": [["Al", "2a", 0, 0, 0], ["Cr", "2a", 0, 0, 0.3298], ["Mo", "2a", 0, 0, 0.663], ["O", "4c", 0.191, 0.191, 0.8325], ["O", "4c", 0.1969, 0.1969, 0.1598], ["O", "4c", 0.2025, 0.2025, 0.5061]], "relaxed_in": "r²SCAN+U (U = 1 eV on Cr and 2.7 eV on Mo)", "starting_structure": "a calculated one from the Alexandria database"}, "ground_state": {"method": "r²SCAN+U", "program": "dft", "energy_above_hull_meV_per_atom": 33, "magnetic_order": "antiferromagnetic"}, "notes_on_the_results": {"notes": ["The conductivity would be 7% higher without four-phonon scattering, and unchanged in the relaxation-time approximation.", "Our own correction for the longest sound waves, which phono3py's mesh samples poorly, gives 13% of the conductivity.", "The grains' walls are taken to scatter every phonon. The conductivity in grains includes 0.81 W/(m K) of tunnelling, which was calculated again with the walls' scattering added to the modes' widths. The values by axis within one grain include tunnelling.", "Tunnelling isn't calculated again for the mean values without four-phonon scattering and with one isotope of each element, but is held at 0.81 W/(m K).", "By the fitted force constants, the lowest optical mode at Γ is 110 cm⁻¹, moving the atoms mostly perpendicular to c, with 70% of its kinetic energy on Mo, 11% on Cr and 11% on Al; and the lowest mode of the waves that double the cell, at Z, is 78 cm⁻¹, moving the atoms mostly perpendicular to c, with 50% of its kinetic energy on Mo, 25% on O, 14% on Cr and 11% on Al. A mode can be low because its atoms are heavy, so these shares needn't show which atom is held most loosely.", "A separate calculation of its harmonic spectrum, by frozen waves, found no imaginary mode at its own wavevectors."]}, "run_times": {"this_property": ["Drawing of randomly displaced supercells: 2 s on 4 vCPUs (Intel Xeon).", "r²SCAN+U single point, 82 runs (spin-polarised): from 11 s (54 atoms, 12 k-points) to 78 s (90 atoms, 3×3×3 k-mesh) on 16 vCPUs, summing to 41 min.", "PBEsol+U single point, 2 runs (18 atoms, spin-polarised): 16 s (75 k-points) and 28 s (192 k-points) on 4 vCPUs (AMD EPYC).", "PBEsol+U relaxation (18 atoms, 75 k-points, spin-polarised, 5 steps): 12 s on 16 vCPUs (AMD EPYC).", "PBEsol+U single point with band energies, 2 runs (18 atoms, 192 k-points, spin-polarised): 15 s (bands at 37 k-points) and 23 s (bands at 88 k-points) on 16 vCPUs (AMD EPYC).", "PBEsol+U DFPT permittivity and Born charges with their ground state (18 atoms, 128 k-points, further k-points of its own for the field's response, spin-polarised): 84 s on 16 vCPUs (AMD EPYC).", "phono3py and FourPhonon, phonon Boltzmann transport with three-phonon scattering and randomly sampled four-phonon processes, after a fit of force constants to given forces (18 atoms, 405 three-phonon q-points): 3.5 min on 16 vCPUs (AMD EPYC).", "Together these used 12 vCPU-hours."]}}